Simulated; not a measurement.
{"formula": "RbKFe4S6", "space_group": "Amm2", "property": "refractive index and optical absorption", "method": {"name": "r²SCAN by independent particles, moved to HSE06's gap, without excitons, local fields, phonons or spin–orbit coupling", "program": "dft", "known_error": "We have no test on magnets, and in our tests on 54 other crystals with direct gaps over 1.2 eV, it missed the refractive index measured below the gap by 3% on average."}, "notes": ["In a magnet one shift for all transitions is crude, and those within an ion's own shell, which colour many such crystals, are missing.", "HSE06 can open a false gap in a magnetic chalcogenide, pnictide or intermetallic compound of V, Cr, Fe, Co or Ni that is really a metal, or make a real gap far too wide: in one of our tests three times the measured one.", "The onsets share the error of HSE06's gap. In our tests on 44 magnetic insulators of 3d metals, HSE06 missed the measured gap, mostly an edge of absorption, by 0.7 eV on average, and was usually too wide.", "The remaining notes are on the crystal's structure and ground state.", "r²SCAN can choose the wrong magnetic order, or give one to a crystal that really has none."], "caution": "The crystal's structure or ground state is in some doubt; see the notes after the results.", "structure": {"cell": {"a": 5.479, "b": 9.154, "c": 11.313}, "sites": [["Rb", "2a", 0, 0, 0], ["K", "2b", 0.5, 0, 0.3416], ["Fe", "8f", 0.2499, 0.1459, 0.6697], ["S", "2a", 0, 0, 0.5551], ["S", "2b", 0.5, 0, 0.7846], ["S", "4d", 0, 0.2211, 0.2787], ["S", "4e", 0.5, 0.2269, 0.0567]], "relaxed_in": "r²SCAN", "starting_structure": "a calculated one from the Materials Project"}, "values": {"refractive_index_at_long_wavelengths": 2.41, "electronic_permittivity": 5.8, "refractive_index_at_589_nm": 2.74, "refractive_index_at_589_nm_by_polarisation": {"along a": 2.96, "along b": 2.87, "along c": 2.34}, "birefringence_at_long_wavelengths": 0.432, "birefringence_at_589_nm": 0.62, "abbe_number": null, "onset_of_direct_absorption_at_1_per_μm_eV": 2.5, "onset_above_band_gap_eV": 0.0, "onset_of_direct_absorption_at_10_per_μm_eV": 2.59, "direct_absorption_at_589_nm_per_μm": 0, "efficiency_of_an_ideal_solar_cell_0.5_μm_thick_by_direct_absorption_percent": 12.4}, "ground_state": {"method": "r²SCAN", "program": "dft", "energy_above_hull_meV_per_atom": 1, "magnetic_order": "antiferromagnetic"}, "notes_on_the_results": {"notes": ["Every transition is moved up by 1.08 eV, which makes the least direct gap 2.50 eV, as in HSE06. That is also its band gap.", "The transition across r²SCAN's least direct gap is weak: its Kane energy 2|p|²/m is 0.04 eV, as a mean over polarisations (0.00 along a, 0.12 along b and 0.00 along c). That is summed over the 2 transitions within about 0.03 eV of the lowest. The first transition at that point whose mean Kane energy is 1 eV or more lies 1.55 eV higher. But absorption is strong just above that gap, so the transition across the least direct gap doesn't describe the edge.", "The polarisations' onsets lie close together: their spread, from where one reaches 1 per μm to where all do, is 0.02 eV.", "Up to 10 eV, the mean ε₂, smoothed by 0.1 eV, has peaks of 7.0 at 3.2 eV, 6.9 at 3.7 eV, 6.6 at 4.3 eV and 4.1 at 8.2 eV.", "The mean index rises by 0.7317 from 656 to 486 nm, for an Abbe number of 2.4, which doesn't count, since the crystal absorbs at or near those wavelengths.", "Sunlight (AM1.5G) offers 6.1 mA/cm² above the band gap of 2.50 eV, of which a film 500 nm thick on a mirror, with no reflection at its front, absorbs 6.1. With only the radiative loss of a perfect absorber with that gap, a film's efficiency would be 12.4%.", "The remaining notes are on the crystal's structure and ground state.", "Without a U, the gap in r²SCAN of a compound with moments on an open d shell can be several times too narrow."]}, "run_times": {"this_property": ["HSE06 single point with band energies (24 atoms, 16 k-points, bands at 7 k-points, spin-polarised): 2.6 min on 32 vCPUs (Intel Xeon).", "r²SCAN single point with independent-particle optics (24 atoms, 64 k-points, 263 bands, k·p interpolation between the k-points, spin-polarised): 2.8 min on 16 vCPUs (Intel Xeon).", "r²SCAN single point with independent-particle optics (24 atoms, 64 k-points, 1 k-point for the optics, 75 empty bands, spin-polarised): 53 s on 16 vCPUs (Intel Xeon).", "Together these used 2.4 vCPU-hours."]}}